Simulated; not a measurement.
{"material": "A free film of tetragonal (P4₂/nmc) Hf0.5Zr0.5O2 with (101) faces, 5 layers of cations thick, at its crystal's own lattice, with 4 × (H2O taken up) on each face of the cell", "series": ["A free film of tetragonal (P4₂/nmc) Hf0.5Zr0.5O2 with (101) faces, 5 layers of cations thick, at its crystal's own lattice, with both faces ended alike. What changes is the ending.", "A free film of a compound in the phase tetragonal (P4₂/nmc) with (101) faces, 5 layers of cations thick, at its crystal's own lattice, with 4 × (H2O taken up) on each face of the cell. What changes is the compound.", "A free film of Hf0.5Zr0.5O2 with faces that come from the fluorite cube's {111}, 5 layers of cations thick, at its crystal's own lattice, with 4 × (H2O taken up) on each face of the cell. What changes is the phase and its face.", "A free film of tetragonal (P4₂/nmc) Hf0.5Zr0.5O2 with (101) faces, 5 layers of cations thick, at its crystal's own lattice, with n × (H2O taken up) on each face of the cell. What changes is the number n.", "A free film of tetragonal (P4₂/nmc) Hf0.5Zr0.5O2 with (101) faces, at its crystal's own lattice, with 4 × (H2O taken up) on each face of the cell. What changes is the thickness."], "method": "Plane-wave PAW DFT in VASP 6.6.1, with static nuclei and a 600 eV cutoff, on a neutral periodic film of Hf10Zr10O48H16 with 14 Å of vacuum and a dipole correction. It was cut from the crystal's r²SCAN+rVV10 structure (indexed on a cell of 3.580, 3.580 and 5.181 Å at 90.0°, 90.0° and 90.0°), with a face of 7.159 × 7.243 Å at 60.4°. Hf and Zr fill alternate planes, which cross the film. Energies are on a 1×2 k-mesh that is shifted off Γ. Levels are on a 2×2 one with Γ, which can miss a band's edge, and so are HSE06's energies, as differences from r²SCAN+rVV10's. One-shot HSE06 is HSE06's energy and levels on r²SCAN+rVV10's orbitals, without self-consistency. There is no vibrational energy, substrate or electrode. The learned potential PET-MAD, with an electrostatic term of ours, relaxed 1684 arrangements of a face on 1 cut of the crystal, with the inside held, and then 48 whole films. It also relaxed 12 starts made from the forms that like films take at another thickness or strain, in a smaller cell or in a like compound, or from its own with Hf and Zr exchanged. With steps from PET-MAD, r²SCAN+rVV10 relaxed 8 structures, and this is the lowest that keeps the phase. The others ended +0.08, +0.09, +0.11, +0.22, +0.26, +0.27 and -0.37 eV from it. No larger cell was searched, and no other phase unless this film or a like one fell into it. Every atom was free, with no symmetry. The other functionals' values are single points on that structure and on its crystal's. By our own marks, a film keeps its phase if at most a twentieth of its middle layers' bonds break, as few are new, and as vectors they lie within 0.3 Å of the crystal's on average, and keep 40% of the differences between their lengths. A bond that moves by over 1.2 Å counts as broken.", "known_errors": ["r²SCAN+rVV10's adsorption energies of water, with no vibrations, against 10 heats measured on oxides' powders: 39% off on average (our mark is 25%), and 10 are too large in size; the changes between them are 59% off (mark 50%), and 26 of 33 go the right way. This missed our marks.", "r²SCAN+rVV10's adsorption energies of water and ammonia, with no vibrations, against 6 from thermal desorption off single faces of TiO2 and MgO: 24% off on average (our mark is 25%), and 5 are too large in size; the changes between them are 40% off (mark 50%), and 6 of 6 go the right way. This met our marks.", "r²SCAN+rVV10's surface energies with water, against 7 measured on powders: 62% off on average (our mark is 25%), and 0 are too large in size; the changes between them are 92% off (mark 50%), and 13 of 17 go the right way. This missed our marks.", "The crystals' ionisation energies in HSE06, one-shot or self-consistent, against 9 from photoemission on oxides and GaN: 7% off on average (our mark is 10%), and 3 are too large in size; the changes between them are 71% off (mark 50%), and 24 of 27 go the right way. This missed our marks.", "A search with twice the effort, from another seed, found a lower form, by over 0.02 J/m², in 3 of 34 films with an ending or moved ions that keep their phase. The largest gain was 0.09 J/m², or 8% of their mean surface energy.", "The records give the forms so found, but a film with no such start may have missed as much.", "With hydrogen on the faces, the levels depend on which of several nearly tied arrangements is lowest. In 33 of our first 94 watered films with several forms, those within 0.1 eV of each other differed by over 0.5 eV in the vacuum's step, and by up to 1.9 eV, or 30% of an ionisation energy.", "In PBEsol, Quantum ESPRESSO's energies for each area differ from VASP's by 1.1% on average, in 82 of our bare films.", "On average over the 306 of our bare Hf0.5Zr0.5O2 films that had both, one-shot HSE06 differs from self-consistent HSE06 by 0.2% in the energy for each area, +0.05 eV (+0.6%) in the ionisation energy and +0.13 eV (+2.4%) in the gap."], "doubts": ["Some of these results are doubtful; see the notes after them."], "thickness_at_the_crystal's_density_nm": 1.47, "r²SCAN+rVV10_phase": "Of the 64 bonds that its middle has as cut, it has broken 0, and it has made 0 new. As vectors they lie 0.04 Å from the crystal's, and have 106% of the differences between their lengths. The coordination there is 6.6. So it keeps its phase. It is only metastable, as another film that was found lies 0.37 eV a cell (19 meV per cation) lower in r²SCAN+rVV10, at the same lattice. Of the 64 bonds that that one's middle has as cut, it has broken 8, and it has made 0 new. As vectors they lie 0.46 Å from the crystal's, and have 124% of the differences between their lengths. The coordination there is 6.6. So it has left its phase, as it was cut. Of the compound's crystals that we calculated, each turned and strained to fit, the nearest to its middle is polar orthorhombic (Pca2₁), with the atoms a root-mean-square 0.09 Å off, and the next is tetragonal (P4₂/nmc), at 0.35 Å.", "energies": {"about": "The film's energy over that of its crystal and the gases, for the area of its two faces, so it's their mean. The cell takes up 8 H2O, as free molecules at 0 K.", "surface_energy_J_per_m2": {"r²SCAN+rVV10": -0.289, "r²SCAN": -0.322, "PBEsol": -0.34, "LDA": -0.66, "one-shot HSE06": -0.177}, "the_compound's_usual_phase": "monoclinic (P2₁/c)", "the_film's_energy_over_that_phase's_crystal_and_the_gases_meV_per_cation": {"r²SCAN+rVV10": 13.6, "r²SCAN": 23.6, "PBEsol": 10.9, "LDA": -101.1, "one-shot HSE06": 76.0}, "its_own_crystal's_part_of_that_meV_per_cation": {"r²SCAN+rVV10": 94.9, "r²SCAN": 114.1, "PBEsol": 106.6, "LDA": 84.7, "one-shot HSE06": 125.9}, "coverage": "8.87 × (H2O taken up) per nm²", "energy_of_the_change_from_the_bare_film_eV": {"for": "each (H2O taken up)", "r²SCAN+rVV10": -1.264, "r²SCAN": -1.124, "PBEsol": -1.095, "LDA": -1.48, "one-shot HSE06": -0.955, "methods_agree_on_the_sign": "yes"}}, "r²SCAN+rVV10_stress": {"about": "The film's stress beyond its crystal's, as the mean of its two faces. It's positive where a face would shrink, and x is along the cell's first axis.", "surface_stress_N_per_m": {"xx": -1.51, "yy": 1.04, "xy": 0.0}}, "levels_eV": {"the_top's_vacuum_over_the_bottom's": {"r²SCAN+rVV10": -0.03, "r²SCAN": -0.03, "PBEsol": -0.02, "LDA": -0.02}, "about_the_edges": "Against the vacuum beside each face. The film's own edges are its last filled and first empty levels, wherever in the film they lie. The crystal's edges are those of the bulk, placed by the mean potential at the middle layers' cations, so they leave out surface states and confinement.", "the_film's_own_edges": {"r²SCAN+rVV10": {"top": {"ionisation_energy": 5.84, "electron_affinity": 1.05}, "bottom": {"ionisation_energy": 5.87, "electron_affinity": 1.07}, "gap": 4.8}, "one-shot HSE06": {"top": {"ionisation_energy": 6.56, "electron_affinity": 0.98}, "bottom": {"ionisation_energy": 6.59, "electron_affinity": 1.01}, "gap": 5.58}}, "the_crystal's_edges": {"r²SCAN+rVV10": {"top": {"ionisation_energy": 5.77, "electron_affinity": 0.95}, "bottom": {"ionisation_energy": 5.8, "electron_affinity": 0.97}, "gap": 4.82}, "one-shot HSE06": {"top": {"ionisation_energy": 6.47, "electron_affinity": 0.44}, "bottom": {"ionisation_energy": 6.5, "electron_affinity": 0.47}, "gap": 6.03}}, "change_in_the_crystal's_ionisation_energy_from_the_bare_film_as_the_faces'_mean": {"r²SCAN+rVV10": -1.86, "one-shot HSE06": -1.85, "methods_agree_on_the_sign": "yes"}}, "r²SCAN+rVV10_structure": {"about": "Coordinations are Hoppe's effective ones, with their weighted bond lengths. An anion's charge is Bader's, with its hydrogens'. A face's anions are those down to 1.2 Å under its outer layer of cations.", "space_group_within_0.05_A": "Pm", "its_cut_leaves_two_like_faces": true, "the_crystal": {"coordination": 6.7, "bond_A": 2.15, "bader_charge_e": 2.68, "anions": ["8 O on 4 cations at 2.22 Å, -1.34 e"]}, "layers_of_cations_from_the_top": {"coordination": [6.1, 6.6, 6.6, 6.6, 6.1], "bond_A": [2.123, 2.145, 2.145, 2.145, 2.124], "bader_charge_e": [2.68, 2.68, 2.68, 2.68, 2.68]}, "spacings_between_them_A": [2.978, 2.957, 2.958, 2.978], "their_changes_from_the_crystal's_percent": [1.1, 0.4, 0.4, 1.1], "each_face's_anions_and_any_foreign_ones_inside": {"top": ["2 O on 3 cations at 2.08 Å, -1.29 e", "4 O on 4 cations at 2.24 Å, -1.33 e", "2 OH on 1 cation at 2.11 Å, -0.70 e", "2 OH on 3 cations at 2.35 Å, -0.71 e", "2 OH2 on 1 cation at 2.44 Å, -0.02 e"], "bottom": ["2 O on 3 cations at 2.08 Å, -1.29 e", "4 O on 4 cations at 2.24 Å, -1.33 e", "2 OH on 1 cation at 2.13 Å, -0.71 e", "2 OH on 3 cations at 2.36 Å, -0.71 e", "2 OH2 on 1 cation at 2.40 Å, -0.02 e"]}, "cell_A": [[7.159, 0.0, 0.0], [3.58, 6.297, 0.0], [0.0, 0.0, 31.5]], "fractional_positions": {"H": "0.2666 0.4675 0.7785; 0.7666 0.4675 0.7785; 0.2847 0.1415 0.7638; 0.7847 0.1416 0.7638; 0.5736 0.1420 0.7638; 0.0736 0.1420 0.7638; 0.9166 0.6672 0.7513; 0.4166 0.6672 0.7513; 0.5112 0.9775 0.2498; 0.0112 0.9775 0.2498; 0.3508 0.5097 0.2376; 0.8508 0.5097 0.2376; 0.1395 0.5099 0.2376; 0.6395 0.5098 0.2376; 0.6569 0.1861 0.2215; 0.1569 0.1861 0.2215", "O": "0.7292 0.0415 0.7612; 0.2292 0.0415 0.7612; 0.3203 0.3596 0.7570; 0.8203 0.3596 0.7570; 0.9267 0.6469 0.7211; 0.4267 0.6469 0.7211; 0.4585 0.0828 0.6981; 0.9585 0.0828 0.6981; 0.0895 0.3208 0.6696; 0.5895 0.3208 0.6696; 0.1402 0.7199 0.6610; 0.6402 0.7199 0.6610; 0.2701 0.9599 0.6223; 0.7701 0.9599 0.6223; 0.8036 0.3928 0.6117; 0.3036 0.3928 0.6117; 0.9386 0.6229 0.5759; 0.4386 0.6229 0.5759; 0.9768 0.0466 0.5660; 0.4768 0.0466 0.5660; 0.6101 0.2798 0.5285; 0.1101 0.2798 0.5285; 0.1441 0.7119 0.5191; 0.6441 0.7119 0.5191; 0.2789 0.9424 0.4819; 0.7789 0.9424 0.4819; 0.8158 0.3685 0.4723; 0.3158 0.3685 0.4723; 0.9490 0.6019 0.4347; 0.4490 0.6019 0.4347; 0.4843 0.0315 0.4251; 0.9843 0.0315 0.4251; 0.1190 0.2622 0.3890; 0.6190 0.2622 0.3890; 0.1561 0.6878 0.3785; 0.6561 0.6878 0.3785; 0.2854 0.9291 0.3397; 0.7854 0.9291 0.3397; 0.3335 0.3332 0.3314; 0.8335 0.3332 0.3314; 0.4645 0.5712 0.3027; 0.9645 0.5712 0.3027; 0.5005 0.9990 0.2800; 0.0005 0.9990 0.2800; 0.6035 0.2930 0.2432; 0.1035 0.2930 0.2432; 0.1953 0.6097 0.2407; 0.6953 0.6096 0.2407", "Hf": "0.2858 0.4283 0.6914; 0.7858 0.4283 0.6914; 0.1245 0.7511 0.5953; 0.6245 0.7511 0.5953; 0.9636 0.0730 0.5011; 0.4636 0.0730 0.5011; 0.8044 0.3913 0.4075; 0.3044 0.3913 0.4075; 0.1475 0.7054 0.3145; 0.6475 0.7054 0.3145", "Zr": "0.2774 0.9451 0.6864; 0.7774 0.9451 0.6864; 0.6202 0.2596 0.5934; 0.1202 0.2596 0.5934; 0.9611 0.5779 0.4998; 0.4611 0.5779 0.4998; 0.8003 0.8995 0.4057; 0.3003 0.8995 0.4057; 0.6385 0.2232 0.3095; 0.1385 0.2232 0.3095"}}, "notes_on_the_results": {"doubts": ["The bare film that its change counts from is only metastable, 0.03 J/m² over one that has left the phase, in r²SCAN+rVV10.", "No barrier towards the lower film was calculated, so this one may only rest on a shoulder on the way there."]}, "run_times": ["a crystal's r²SCAN+rVV10 relaxation in VASP, with steps from PET-MAD, 5 runs (12 to 24 atoms): 246 to 776 s each on 16 vCPUs (AMD EPYC, Intel Xeon).", "a search of the faces with the learned potential PET-MAD, 5 runs (60 to 84 atoms): 301 to 2,524 s each on 16 vCPUs (AMD EPYC, Intel Xeon).", "a film's r²SCAN+rVV10 relaxation in VASP, with steps from PET-MAD, 16 runs (60 to 84 atoms): 713 to 2,358 s each on 16 vCPUs (AMD EPYC, Intel Xeon).", "relaxations with the learned potential PET-MAD, 5 runs (60 to 84 atoms): 55 to 210 s each on 8 vCPUs (AMD EPYC, Intel Xeon).", "a film's single points in VASP, in r²SCAN+rVV10, r²SCAN, PBEsol and the LDA, with Bader's charges by critic2, 2 runs (60 to 84 atoms): 989 to 1,350 s each on 16 vCPUs (AMD EPYC).", "a film's one-shot HSE06 single point in VASP, after one in r²SCAN+rVV10 (84 atoms): 1,504 s on 32 vCPUs (AMD EPYC).", "a crystal's single points in VASP, in r²SCAN+rVV10, r²SCAN, PBEsol and the LDA, with Bader's charges by critic2 (12 atoms): 261 s on 8 vCPUs (AMD EPYC).", "a crystal's one-shot HSE06 single point in VASP, after one in r²SCAN+rVV10, 3 runs (12 atoms): 203 to 313 s each on 8 vCPUs (AMD EPYC).", "a crystal's single points in VASP, in r²SCAN+rVV10, r²SCAN, PBEsol and the LDA, with Bader's charges by critic2, 2 runs (12 atoms): 192 to 322 s each on 16 vCPUs (AMD EPYC).", "a film's one-shot HSE06 single point in VASP, after one in r²SCAN+rVV10 (60 atoms): 1,426 s on 16 vCPUs (AMD EPYC).", "a molecule's r²SCAN+rVV10 relaxation in VASP, and its single points in the other functionals (3 atoms): 457 s on 16 vCPUs (AMD EPYC)."]}